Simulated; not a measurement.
{"capacitor": "A film of wurtzite Al₀.₆₇Sc₀.₃₃N (0001), 8 cation planes thick, at the polar bulk's lattice, between Al-ended IrAl(001) electrodes", "model": "It's a periodic stack at 0 K, which starts as one domain with abrupt, coherent interfaces, though the search may move their outermost anions. One slab of the electrode joins the film's top to the next image's bottom, which shorts the capacitor. The cell's area is 82.9 Å², each plane has 9 of the film's cations, and the electrodes are strained onto it. The alloy is one ordered arrangement, with the same composition in every layer, and its rarer cations in zigzag chains of neighbours across the film, so its gap can differ from a random alloy's. Unless a change is named, the film starts stoichiometric, in whole bilayers. Polarisation is counted from the flat, layered form's, so it points to the metal-polar face.", "method": "Plane-wave PAW DFT in VASP 6.6.1 at 520 eV, with 3 irreducible k-points, Gaussian smearing of 0.15 eV and no spin. For each face the learned potential PET-MAD proposed structures, from a basin-hopping search of the registry and the outermost atoms' places, at one orientation of the electrode. Where it found several low ones, they were ranked by three DFT steps each, in a film of 6 cation planes whose middle was held as in the bulk. The whole stack's atoms and its third cell vector were then relaxed in r²SCAN+rVV10, with PET-MAD proposing the steps. Every other method is a single point on that structure. A barrier is the distance from the Fermi level to the film's band edge, extrapolated to its outermost cations along the straight line of the electrostatic potential at its middle's atoms, whose slope is the field. In a polar (001) fluorite that line is fitted with a tail from each face, which falls to 31% a plane, so its field is the one that the middle would have without the faces' distortions. r²SCAN+rVV10's edges are those of a crystal that repeats the film's middle, on a Γ-centred mesh and without spin–orbit coupling. Each other method's edges are those, moved by its difference from r²SCAN+rVV10 in the bulk. r²SCAN+rVV10, PBEsol, LDA and RPBE, whose gaps are too small, are each self-consistent in the whole stack, as is TASK, whose gap is wider. The values with HSE06's edges keep r²SCAN+rVV10's potential and Fermi level in the stack. The polarisation is the Berry phase of the crystal that repeats the middle, and the displacement field adds the electrons' response to the film's field, by PBEsol's optical permittivity. A layer's offset is null where it lacks a fifth or more of the bulk's anions. A contact is a pair within 1.2 times the sum of its covalent radii, and isn't a bond where anions lie between two metals.", "known_errors": "These ideal interfaces miss our marks against measured ones, which are rough, oxidised and full of defects. Our 52 barriers with HSE06's edges are a mean of 0.6 eV (28%) off, counting three that we couldn't calculate as wholly wrong, and their changes between electrodes 0.47 eV (94%), with 71% of signs right. In GaN the Fermi level always came out too near the valence band, by up to 1.2 eV. In our own tests, HSE06 in the whole stack differed from its edges alone by a mean of 0.15 eV, and by up to 0.7 (25%). An electrode twice as thick moved two stacks' barriers by up to 0.07 eV (3%), and Quantum ESPRESSO matched VASP's PBEsol barriers to a mean of 0.01 eV (under 1%). The barriers' changes on switching also miss our mark. Eight are a mean of 0.7 eV (130%) from measured ones, which is worse than guessing no change. SrRuO₃'s screening length on BaTiO₃ is 2.1 and 3.4 times two measured ones. An electrode twice as thick moved two stacks' changes by 0.05 eV (14 and 10%). Faces of nearly the same energy can have very different barriers, and the search can miss a lower one. Between HfO₂, Hf₀.₅Zr₀.₅O₂ and ZrO₂ on one electrode, beyond the usual shift between those films, 30% of the barriers differed by over 0.25 eV (14% of their mean), and the worst by 2.5 eV, which can reverse the change on switching. So such a difference may come from the face that was found, and not from the film or electrode.", "numerical_checks": "The relaxation took 5 DFT points, and left a largest force of 0.025 eV/Å. A single point with spin ended with moments of up to 0.17 µB, on Sc, and an energy 0.164 eV a cell lower. A finer k-mesh moves PBEsol's barriers by up to 0.028 eV (1.0% of its gap), and the voltage across the film from 1.114 to 1.100 V (by 1%). Spin moves r²SCAN+rVV10's barriers by up to 0.036 eV (1.1% of its gap), and the voltage across the film from 1.238 to 1.284 V (by 4%).", "doubts": ["The electrode is strained by up to 5.7%.", "Some of these results are doubtful; see the notes after them."], "the_film's_bulk": {"lattice": "stress-free", "atoms_in_its_cell": 12, "that_cell's_r²SCAN+rVV10_edges_A": [5.636, 5.657, 4.96], "angles_deg": [90.0, 90.0, 119.9], "gaps_eV": {"r²SCAN+rVV10": 3.28, "PBEsol": 2.8, "LDA": 2.75, "RPBE": 2.94, "TASK": 3.93, "HSE06": 4.2}, "the_polar_phase's_r²SCAN+rVV10_polarisation_across_the_film_uC_per_cm2": 106.3, "its_PBEsol_optical_permittivity": 5.7}, "the_electrodes": {"crystal": "CsCl-type IrAl", "face": "Al-ended IrAl(001)", "r²SCAN+rVV10_bulk_a_b_c_A": [2.99, 2.99, 2.99], "principal_strains_to_fit_the_film_percent": [-1.6, -5.7], "atomic_planes": 7, "atoms_in_its_first_plane": {"Al": 10}}, "on_switching": {"about": "The downward state is the upward one inverted. Each polarity has its own lowest interfaces, so these include any change in their bonding or registry, which a real electrode may not follow. The effective screening length is ε₀ times the barrier's change over the displacement field's, and is negative where that bonding outweighs the imperfect screening.", "either_electrode": {"electron_barrier_with_the_polarisation_pointing_away_less_towards_it_eV": {"r²SCAN+rVV10": -1.24, "PBEsol": -1.11, "LDA": -1.1, "RPBE": -1.14, "TASK": -1.39, "the_methods_agree_in_sign": "yes", "PBEsol_on_a_finer_k-mesh": -1.1, "r²SCAN+rVV10_with_spin": -1.28}, "r²SCAN+rVV10_effective_screening_length_A": -0.047}}, "polarised_upwards": {"outcome": "It stays polar, with 106% of the bulk's polarisation across its middle.", "between_the_outermost_cation_planes_A": 17.52, "barriers_at_the_bottom_and_top_eV": {"HSE06's edges on r²SCAN+rVV10's line-up": {"for_electrons": [0.69, 1.93], "for_holes": [3.66, 2.42]}, "r²SCAN+rVV10": {"for_electrons": [0.35, 1.59], "for_holes": [3.09, 1.85]}, "PBEsol": {"for_electrons": [0.16, 1.28], "for_holes": [2.79, 1.68]}, "LDA": {"for_electrons": [0.11, 1.21], "for_holes": [2.79, 1.7]}, "RPBE": {"for_electrons": [0.27, 1.41], "for_holes": [2.83, 1.69]}, "TASK": {"for_electrons": [0.62, 2.0], "for_holes": [3.46, 2.08]}, "PBEsol_on_a_finer_k-mesh": {"for_electrons": [0.19, 1.29], "for_holes": [2.76, 1.66]}, "r²SCAN+rVV10_with_spin": {"for_electrons": [0.31, 1.6], "for_holes": [3.12, 1.84]}}, "upward_field_in_the_film_MV_per_cm": {"r²SCAN+rVV10": 7.1, "PBEsol": 6.4, "LDA": 6.3, "RPBE": 6.5, "TASK": 7.9}, "r²SCAN+rVV10_in_the_middle": {"upward_polarisation_of_its_structure_at_no_field_uC_per_cm2": 113.0, "upward_displacement_field_uC_per_cm2": 116.6, "strain_across_the_film_percent": 0.8}, "r²SCAN+rVV10_cation_planes_from_the_bottom": {"height_A": [0.0, 2.51, 5.01, 7.51, 10.01, 12.51, 15.0, 17.52], "cations'_offset_above_their_layer's_anions_A": [0.57, 0.55, 0.54, 0.54, 0.54, 0.54, 0.53, 0.57], "that_offset_in_the_bulk_A": [0.5, 0.5, 0.5, 0.5, 0.5, 0.5, 0.5, 0.5], "states_at_the_Fermi_level_per_eV_and_cation": [0.075, 0.0038, 0.0012, 0.00016, 0.00012, 0.00066, 0.0047, 0.044], "cations'_mean_Bader_charge_e": [2.2, 2.22, 2.23, 2.23, 2.23, 2.22, 2.22, 2.02]}, "r²SCAN+rVV10_interfaces": {"bottom": {"outermost_cations_to_the_electrode's_first_plane_A": 2.47, "that_plane's_buckling_A": 0.38, "outermost_non-metals'_heights_beyond_those_cations_A": {"N": [0.45, 0.45, 0.52, 0.58, 0.58, 0.62, 0.62, 0.65, 0.66]}, "contacts_from_the_film_to_the_electrode": [{"pair": "N–Al", "per_nm2": 10.9, "shortest_and_mean_A": [1.87, 1.94]}, {"pair": "Sc–Al", "per_nm2": 9.6, "shortest_and_mean_A": [2.74, 3.05]}, {"pair": "Al–Al", "per_nm2": 4.8, "shortest_and_mean_A": [2.82, 2.84]}], "Bader_charge_of_the_electrode's_nearer_half_e_per_nm2": 6.87, "outermost_non-metals'_mean_Bader_charges_e": {"N": -2.29}, "search": "Of 192 structures relaxed on PET-MAD, no other was distinct and low enough to try in DFT."}, "top": {"outermost_cations_to_the_electrode's_first_plane_A": 2.75, "that_plane's_buckling_A": 0.13, "outermost_non-metals'_heights_beyond_those_cations_A": {"N": [-0.63, -0.62, -0.62, -0.59, -0.59, -0.57, -0.53, -0.52, -0.49]}, "contacts_from_the_film_to_the_electrode": [{"pair": "Al–Al", "per_nm2": 6.0, "shortest_and_mean_A": [2.73, 2.79]}, {"pair": "Sc–Al", "per_nm2": 4.8, "shortest_and_mean_A": [2.95, 3.08]}], "Bader_charge_of_the_electrode's_nearer_half_e_per_nm2": -3.6, "outermost_non-metals'_mean_Bader_charges_e": {"N": -2.23}, "search": "PET-MAD relaxed 192 structures, and DFT tried 4. In J/m² over the chosen one they had 0.00, 0.00, 0.16, 0.12 in r²SCAN+rVV10, roughly, and 0.00, 0.02, 0.04, 0.08 on PET-MAD."}}, "r²SCAN+rVV10_structure": {"formula": "Sc24N72Al88Ir30", "cell_A": [[5.636, 0.0, 0.0], [-2.818, 14.715, 0.0], [-0.201, -0.204, 32.209]], "only_these_atoms_are_printed": "those from 0.7 Å inside the outermost cations' planes to 3.7 Å outside", "atoms_x_y_z_A": "Al -1.02 9.81 -2.74; Al 1.74 12.78 -2.49; Al -1.08 7.10 -2.48; Al 1.80 9.81 -2.48; Al 1.74 6.84 -2.48; Al -1.08 12.51 -2.48; Al 4.64 1.15 -2.44; Al 1.82 3.74 -2.44; Al 4.67 4.13 -2.36; Al 1.85 0.76 -2.36; N -1.11 7.76 -0.66; N -1.11 11.86 -0.65; N 1.72 6.71 -0.62; N 1.72 12.91 -0.62; N 1.92 3.27 -0.58; N 4.73 1.63 -0.58; N 2.01 9.81 -0.52; N 2.06 0.21 -0.45; N -0.76 4.69 -0.45; Sc -0.11 9.81 -0.16; Al 2.79 8.12 -0.02; Al 2.79 11.50 -0.02; Sc 2.85 5.03 -0.01; Sc -2.78 14.59 0.00; Al 0.00 6.44 0.04; Al 0.01 13.18 0.04; Al 0.14 3.11 0.06; Al 2.96 1.78 0.06; N 0.11 12.94 16.90; N 2.92 11.57 16.90; N 2.92 8.03 16.91; N 2.91 1.78 16.94; N 0.10 6.69 16.94; N 0.09 3.12 16.96; N 2.70 4.91 16.99; N 2.69 14.69 17.01; N -0.14 9.82 17.03; Sc 1.94 9.81 17.42; Sc -0.89 14.71 17.48; Sc -0.91 4.91 17.52; Al 1.91 6.56 17.54; Al -0.94 11.50 17.54; Al 1.90 13.03 17.54; Al 1.90 3.26 17.55; Al -0.95 8.15 17.55; Al 4.70 1.63 17.56; Al -1.25 12.49 20.22; Al 1.60 12.54 20.23; Al -1.27 6.75 20.24; Al 1.62 6.70 20.25; Al 1.61 3.66 20.26; Al 4.39 0.84 20.26; Al -1.29 9.57 20.27; Al 4.37 3.64 20.30; Al 1.58 0.83 20.33; Al 1.62 9.59 20.35"}}, "notes_on_the_results": {"doubts": ["In this stack, in PBEsol, LDA and RPBE a band edge at a face is within 0.3 eV of the Fermi level or past it, which may pin those methods there."]}, "run_times": ["r²SCAN+rVV10 relaxation of the film's bulk crystal in VASP (12 atoms): 1,844 s on 32 vCPUs (AMD EPYC).", "r²SCAN+rVV10, PBEsol, LDA, RPBE, TASK band edges of the film's bulk crystal in VASP (12 atoms): 82 s on 32 vCPUs (Intel Xeon).", "HSE06 band edges of the film's bulk crystal in VASP (12 atoms): 927 s on 32 vCPUs (AMD EPYC).", "r²SCAN+rVV10 Berry phases and PBEsol optical permittivity of the film's bulk crystal in VASP (12 atoms): 672 s on 32 vCPUs (AMD EPYC).", "r²SCAN+rVV10 relaxation of an electrode's bulk crystal in VASP (2 atoms): 121 s on 16 vCPUs (AMD EPYC).", "search for an interface's structure with the learned potential PET-MAD, 2 runs (142 atoms): 634 to 709 s each on 32 vCPUs (AMD EPYC).", "first relaxation of a capacitor with the learned potential PET-MAD, 5 runs (178 to 214 atoms): 15 to 25 s each on 8 vCPUs (AMD EPYC).", "r²SCAN+rVV10 relaxation of a capacitor in VASP, with steps from PET-MAD, 5 runs (178 to 214 atoms): 3,061 to 7,191 s each on 32 vCPUs (AMD EPYC, Intel Xeon).", "r²SCAN+rVV10 single point of a capacitor in VASP, with Bader charges by critic2 (214 atoms): 1,855 s on 32 vCPUs (AMD EPYC).", "PBEsol, LDA, RPBE single points of a capacitor in VASP (214 atoms): 2,791 s on 32 vCPUs (AMD EPYC).", "PBEsol single point of a capacitor in VASP (214 atoms): 1,403 s on 32 vCPUs (AMD EPYC).", "r²SCAN+rVV10 single point of a capacitor with spin in VASP (214 atoms): 3,558 s on 32 vCPUs (AMD EPYC).", "TASK single point of a capacitor in VASP (214 atoms): 2,850 s on 32 vCPUs (AMD EPYC).", "r²SCAN+rVV10 band edges and Berry phase of a crystal that repeats the film's middle in VASP (12 atoms): 93 s on 32 vCPUs (AMD EPYC)."]}